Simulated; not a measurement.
{"formula": "Sr2Rh2Sn3", "space_group": "C2/m", "property": "Mössbauer parameters", "of": {"nucleus": "119Sn"}, "method": {"name": "r²SCAN", "program": "dft", "known_error": "In our tests its isomer shifts missed 27 measured ones by 0.12 mm/s on average, and its splittings were typically a quarter off, and too large for tin(II)."}, "notes": ["The parameters are for atoms at rest. Velocities are for the γ ray of 23.87 keV. The splitting has the sign of eQVzz, for the excited level's tabulated quadrupole moment Q of −132 mb (Stone, IAEA, INDC(NDS)-0833, 2021). A site's number counts its element's sites in the structure's order.", "The isomer shift is against CaSnO₃ or SnO₂, from the density at the nucleus by a straight line that is fitted to the measured shifts of 27 sites. How well it ranks similar crystals hasn't been tested.", "Spin–orbit coupling is left out, which can move the gradients at and beside Sn. In our tests it moved some heavy elements' by next to nothing, and Bi's in Bi₂Se₃ by over half.", "Where the asymmetry is near 1, the signs and Vzz's axis say little."], "values": {"sites": {"Sn1": {"isomer_shift_mm_per_s": 1.72, "quadrupole_splitting_mm_per_s": 2.06, "Vzz_1e21_V_per_m2": -22.1, "asymmetry": 0.89, "Vzz_axis": "along b"}, "Sn2": {"isomer_shift_mm_per_s": 1.93, "quadrupole_splitting_mm_per_s": -1.01, "Vzz_1e21_V_per_m2": 11.8, "asymmetry": 0.44, "Vzz_axis": "along a"}}, "mean_isomer_shift_mm_per_s": 1.86}, "structure": {"cell": {"a": 11.43, "b": 4.342, "c": 7.865, "beta": 118.38}, "sites": [["Sr", "4i", 0.3575, 0, 0.2244], ["Rh", "4i", 0.3751, 0, 0.7884], ["Sn", "2a", 0, 0, 0], ["Sn", "4i", 0.1421, 0, 0.4471]], "relaxed_in": "r²SCAN", "starting_structure": "a calculated one from the Alexandria database"}, "ground_state": {"method": "r²SCAN", "program": "dft", "energy_above_hull_meV_per_atom": 69, "magnetic_order": "none"}, "notes_on_the_results": {"notes": ["By Löwdin's projections, Sn1's valence shell holds 1.30 s and 2.82 p electrons, of which the p orbital along the axis of Vzz holds 1.05 electrons, and the two across it 0.88 each on average; Sn2's valence shell holds 1.34 s and 2.69 p electrons, of which the p orbital along the axis of Vzz holds 0.84 electrons, and the two across it 0.93 each on average. These counts move charge from anions to cations, so they compare only between sites with like neighbours, and to about 0.03 electron. In our tests an imbalance of under 0.2 electron followed the gradient poorly. In a few test crystals an s electron was worth about +3.6 mm/s of shift, and a p electron −0.4."]}, "run_times": {"this_property": ["r²SCAN single point with electric field gradients, 2 runs (7 atoms): 16 s (1,152 k-points) and 24 s (2,304 k-points) on 16 vCPUs (AMD EPYC).", "r²SCAN single point (7 atoms, 525 k-points): 13 s on 16 vCPUs (AMD EPYC).", "Together these used 14 vCPU-minutes."]}}